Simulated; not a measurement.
{"formula": "YAl7N8", "space_group": "Cm", "property": "a calculation that gave no result", "of": {"calculation": "a search for hops corrected by DFT", "settings": {"ion": "N", "by": "vacancy", "directions": 1}}, "method": {"name": "a search for hops corrected by DFT, for the crystal as relaxed in r²SCAN", "program": "UPET 0.3.1, and the DFT code"}, "notes": ["The remaining notes are on the crystal's structure and ground state.", "The gap in r²SCAN is typically 20 to 30% too narrow, by our tests."], "structure": {"cell": {"a": 10.182, "b": 6.377, "c": 7.505, "beta": 132.21}, "sites": [["Y", "2a", 0, 0, 0], ["Al", "2a", 0.0957, 0, 0.6747], ["Al", "2a", 0.5066, 0, 0.017], ["Al", "2a", 0.5782, 0, 0.6701], ["Al", "4b", 0.2526, 0.2555, 0.5069], ["Al", "4b", 0.3453, 0.2474, 0.1841], ["N", "2a", 0.219, 0, 0.0078], ["N", "2a", 0.285, 0, 0.6752], ["N", "2a", 0.7011, 0, 0.0124], ["N", "2a", 0.7467, 0, 0.6391], ["N", "4b", 0.0348, 0.2706, 0.1953], ["N", "4b", 0.4445, 0.2547, 0.5126]], "relaxed_in": "r²SCAN", "starting_structure": "an ordered model of a disordered alloy, made by putting other elements into a structure from the Materials Project or the Crystallography Open Database and relaxing it with the learned potential PET-OMat"}, "ground_state": {"method": "r²SCAN", "program": "dft", "energy_above_hull_meV_per_atom": 152, "magnetic_order": "none"}, "notes_on_the_results": {"notes": ["No barrier is given for N by vacancies, since DFT didn't settle the saddle in 10 steps from the learned potential's structure. The search ran in the learned potential PET-OMat, in a supercell of 64 atoms that repeats every 9.8 Å, with the crystal's lattice held. The vacancy is made by removing N³⁻, against a uniform background charge. A real vacancy may take a lower charge than that. As the potential relaxes it in this supercell, without DFT, the vacancy is lowest at N5. It is 0.03 eV higher at N4, 0.37 eV higher at N1, 0.95 eV higher at N3 and 1.16 eV higher at N2. In r²SCAN, N4 is the lowest, and N5 is 0.45 eV higher and N1 is 0.90 eV higher. Energies are counted from the vacancy's lowest form, and the potential's values, in the same supercell, are in brackets. Those come from structures that the potential relaxed and DFT didn't. The vacancy's hops calculated in r²SCAN are one from N5 to N3, of 3.16 Å, with its saddle at 2.50 eV (3.29); one from N5 to N2, of 3.18 Å, at 3.06 eV (3.43); one from N5 to N5, of 3.45 Å along b, at 4.06 eV (3.38); one from N1 to N3, of 3.20 Å, at 4.25 eV (3.54). DFT's steps broke off before they had settled the saddle at 4.25 eV, so that energy is only the last step's, and is no result. The potential's own energies, on structures that it relaxed and DFT didn't, give 3.38 eV in this supercell. Taken as they stand, DFT's give a path along b at 3.06 eV. That figure comes from a run that broke down, so it is no result. Within one search, any second potential only recalculates the energies, with no atom moved, and its figures aren't given here."]}, "run_times": {"this_calculation": ["The learned potential PET-MAD, relaxations and nudged elastic bands for a vacancy's hops (63 atoms, at least 25 paths, minima and saddles relaxed again with 319 atoms): 26 min on 16 vCPUs (AMD EPYC).", "The learned potential PET-OMat, relaxations and nudged elastic bands for a vacancy's hops (63 atoms, at least 21 paths, minima and saddles relaxed again with 319 atoms): 19 min on 16 vCPUs (AMD EPYC).", "The learned potential PET-OMat, finite-difference Hessian to precondition DFT's steps, 7 runs (63 atoms): 26 to 44 s each on 4 vCPUs (Intel Xeon), summing to 4.2 min.", "r²SCAN single point, 54 runs (63 atoms, 1 k-point, charged cell): 6 to 18 s each on 4 vCPUs, summing to 9.1 min.", "Together these used 13 vCPU-hours."]}}